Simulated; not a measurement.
{"formula": "Fr4CrTe4", "space_group": "I-42m", "property": "band gap", "method": {"name": "HSE06, without phonons or spin–orbit coupling, but for the values that name the coupling", "program": "dft", "known_error": "In our tests on 44 magnetic insulators of 3d metals, HSE06 missed the measured gap, mostly an edge of absorption, by 0.7 eV on average, and was usually too wide."}, "notes": ["Whether the gap is direct is judged in the zone of the magnetic cell, which is twice as large as the crystal's primitive cell and folds its bands.", "HSE06 can open a false gap in a magnetic chalcogenide, pnictide or intermetallic compound of V, Cr, Fe, Co or Ni that is really a metal, or make a real gap far too wide: in one of our tests three times the measured one.", "That is with the moments along c, and is only an estimate, since a magnet's band edges may be other states in the two methods.", "The remaining notes are on the crystal's structure and ground state.", "Nearly all the compounds of Fr from which the hull is built are copies of like elements' compounds, so a missing competing phase is likelier than usual.", "r²SCAN+rVV10 can choose the wrong magnetic order, or give one to a crystal that really has none."], "caution": "The crystal's structure or ground state is in some doubt; see the notes after the results.", "structure": {"cell": {"a": 7.632, "c": 15.274}, "sites": [["Fr", "8i", 0.1942, 0.1942, 0.3565], ["Cr", "2a", 0, 0, 0], ["Te", "8i", 0.1913, 0.1913, 0.0987]], "relaxed_in": "r²SCAN+rVV10", "starting_structure": "a guess, made by putting other elements into another crystal's structure, with its cell estimated from like compounds, by learned potentials and a fit to DFT's volumes"}, "values": {"band_gap_eV": 1.24, "gap_type": "indirect, but nearly direct", "least_direct_gap_eV": 1.25, "band_gap_with_spin_orbit_eV": 1.09}, "ground_state": {"method": "r²SCAN+rVV10", "program": "dft", "energy_above_hull_meV_per_atom": 63, "band_gap_eV": 0.9, "band_gap_with_spin_orbit_eV": 0.75, "magnetic_order": "antiferromagnetic"}, "notes_on_the_results": {"notes": ["The gap with spin–orbit coupling is HSE06's, less the 0.15 eV that the coupling takes from the gap in r²SCAN+rVV10 on this structure.", "The remaining notes are on the crystal's structure and ground state.", "The ground state's band edges weren't searched for again with spin–orbit coupling, so its gap with that may be too wide."]}, "run_times": {"this_property": ["HSE06 single point with band energies (18 atoms, 8 k-points, bands at 3 k-points, spin-polarised): 92 s on 32 vCPUs (Intel Xeon).", "PBEsol+U single point, 4 runs (18 atoms, 4 k-points, spin-polarised): 60 s to 2.1 min each on 4 vCPUs (Intel Xeon), summing to 5.9 min.", "PBEsol+U search for the lowest filling of the orbitals (18 atoms, 4 k-points, spin-polarised, light settings): 43 s on 4 vCPUs (Intel Xeon).", "HSE06 single point (18 atoms, 8 k-points, spin-polarised): 96 s on 32 vCPUs (Intel Xeon).", "Together these used 2.1 vCPU-hours."]}}